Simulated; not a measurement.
{"formula": "Pa2N2S", "space_group": "P-3m1", "property": "magnetic ground state among collinear orders", "method": {"name": "r²SCAN", "program": "dft", "known_error": "On compounds of Ce, Yb and the actinides in our tests, it told rightly whether a magnet has a net moment or is an antiferromagnet in 29 of 41, and gave moments to 30 of 43 that have no magnetic order. Its competing phases and elements may have used any of our builds. Put on one zero, their energies agreed within 0.13 meV per atom in nine of ten, but about one magnetic run in fifty ended in another state."}, "notes": ["The moments are spins alone, and a site's is that within a sphere whose radius is about 0.4 of its atom's shortest bond.", "The values with spin–orbit coupling rest on a further run, with no atom moved and the spins started along c. All the others leave it out.", "Few compounds of Pa have been made, so a missing competing phase is likelier than usual."], "caution": "Some of these results are doubtful; see the notes after them.", "structure": {"cell": {"a": 3.851, "c": 6.684}, "sites": [["Pa", "2d", "1/3", "2/3", 0.2856], ["N", "2d", "1/3", "2/3", 0.6256], ["S", "1a", 0, 0, 0]], "relaxed_in": "r²SCAN", "starting_structure": "a calculated one from the Open Quantum Materials Database"}, "values": {"magnetic_order": "antiferromagnetic", "kind_of_order_is_decided_in_this_method": true, "net_moment_μB_per_formula_unit": 0.0, "site_moments_μB": {"Pa": [0.25, -0.25]}, "with_spin_orbit": {"sizes_of_spin_moments_μB": {"Pa": 0.18}}, "without_it_on_the_same_k_points": {"sizes_of_spin_moments_μB": {"Pa": 0.25}}, "list_of_orders": [{"order": "the ground state's order (spins opposed in all of the Pa–Pa pairs at 3.64 Å and all at 5.82 Å)", "energy_meV_per_magnetic_atom": -1.5}, {"order": "no moments", "energy_meV_per_magnetic_atom": 0}]}, "ground_state": {"method": "r²SCAN", "program": "dft", "energy_above_hull_meV_per_atom": 0}, "notes_on_the_results": {"notes": ["By their coarse meshes of k-points, the list's energies can be several meV off.", "Spins are opposed in all of the Pa–Pa pairs at 3.63 Å and in none at 3.85 Å. The spins form alternating (001) layers, 2.9 to 3.8 Å apart. The pairs that S bridges at over 140° are Pa–S–Pa at 5.86 Å (180°), all opposed.", "This is the lowest state found from ten collinear starts. The list's distances and energies, per Pa, are from rougher runs with fewer k-points, on the structure relaxed from parallel spins. With the two compared states relaxed and with the full k-points, this state lies 3.7 meV per Pa below the state without moments.", "In r²SCAN, a gap as narrow as this crystal's is often half the real one, or less."]}}